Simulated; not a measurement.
{"formula": "Ti5Ga2Ge", "space_group": "I4/mcm", "property": "a calculation that gave no result", "of": {"calculation": "magnetocrystalline anisotropy", "settings": {"functional": "r2SCAN", "self-consistent": false}}, "method": {"name": "magnetocrystalline anisotropy, for the crystal as relaxed in r²SCAN", "program": "dft"}, "notes": ["The remaining notes are on the crystal's structure and ground state.", "r²SCAN can give a metal moments that are too large, or that the real one lacks, and can choose the wrong order."], "structure": {"cell": {"a": 6.742, "c": 11.545}, "sites": [["Ti", "4c", 0, 0, 0], ["Ti", "16l", 0.1655, 0.6655, 0.1539], ["Ga", "8h", 0.3678, 0.8678, 0], ["Ge", "4a", 0, 0, 0.25]], "relaxed_in": "r²SCAN", "starting_structure": "a calculated one from the Alexandria database"}, "ground_state": {"method": "r²SCAN", "program": "dft", "energy_above_hull_meV_per_atom": 55, "magnetic_order": "ferromagnetic"}, "notes_on_the_results": {"notes": ["The anisotropy is not settled, since the spins' response to spin–orbit coupling could not be solved."]}, "run_times": {"this_calculation": ["r²SCAN single point with force-theorem magnetic anisotropy, stopped by an error (16 atoms, 6×6×6 k-mesh, spin-polarised): 63 s on 16 vCPUs (Intel Xeon)."]}}